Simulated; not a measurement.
{"formula": "RbTlGeS3", "space_group": "C2/m", "property": "spin–orbit splittings at the band edges", "method": {"name": "r²SCAN with spin–orbit coupling", "program": "dft", "known_error": "In our tests on 11 semiconductors with no atom heavier than tellurium, r²SCAN's split-off energies were typically 5% under the measured ones (in Carrier and Wei, arXiv:cond-mat/0403409), while its gaps are usually too narrow, and its spin splittings have had only one test against measurement (Sakano et al., arXiv:1205.3005)."}, "notes": ["The bands, and so the gap, were made self-consistent with spin–orbit coupling, with no atom moved.", "The crystal has an inversion, which with time reversal keeps every level twofold, so no band's spins are split.", "Coordinates of k are in the reciprocal axes of the conventional cell.", "The remaining notes are on the crystal's structure and ground state.", "The gap in r²SCAN+rVV10 is typically 20 to 30% too narrow, by our tests."], "structure": {"cell": {"a": 12.91, "b": 6.743, "c": 9.463, "beta": 124.53}, "sites": [["Rb", "4i", 0.2035, 0, 0.8264], ["Tl", "4i", 0.4013, 0, 0.6124], ["Ge", "4i", 0.1169, 0, 0.1886], ["S", "4g", 0, 0.2481, 0], ["S", "4i", 0.1108, 0, 0.4125], ["S", "4i", 0.3055, 0, 0.2444]], "relaxed_in": "r²SCAN+rVV10", "starting_structure": "a calculated one, made by putting other elements into a structure from the Materials Project or the Crystallography Open Database and relaxing it with the learned potential PET-OMat"}, "values": {"r²SCAN_gap_without_the_coupling_eV": 2.07, "r²SCAN_gap_with_the_coupling_eV": 2.04, "valence_top_at": "zone-boundary point k = (0.5, 0.5, 0)", "conduction_bottom_at": "near k = (0, 0, 0.33)", "valence_spin_splitting_meV": 0, "valence_spin_splitting_coefficient_α_eV_Å": 0, "conduction_spin_splitting_meV": 0, "conduction_spin_splitting_coefficient_α_eV_Å": 0}, "ground_state": {"method": "r²SCAN+rVV10", "program": "dft", "energy_above_hull_meV_per_atom": 0, "magnetic_order": "none"}, "notes_on_the_results": {"notes": ["Without the coupling, neither edge is a threefold level that lies clear of the other bands, so no split-off energy is given."]}, "run_times": {"this_property": ["r²SCAN single point, 2 runs (12 atoms): 7 s (36 k-points) and 26 s (120 k-points) on 4 vCPUs.", "r²SCAN single point with band energies, 3 runs (12 atoms, 36 k-points): from 7 s (bands at 24 k-points) to 24 s (bands at 77 k-points) on 4 vCPUs (Intel Xeon 6975P-C), summing to 39 s.", "r²SCAN+SOC single point with band energies (12 atoms, 36 k-points, with a search for the band edges over many further k-points): 22 s on 16 vCPUs (Intel Xeon).", "Together these used 11 vCPU-minutes."]}}